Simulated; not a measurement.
{"formula": "Ga3PTe3", "space_group": "Cm", "property": "band gap under pressure", "method": {"name": "r²SCAN+rVV10, from cells of slightly less and more volume with the shape and atoms relaxed, at 0 K", "program": "dft", "known_error": "In our tests of r²SCAN on nine mostly stiff crystals without moments, the gap's dE/d ln V was on average 1.0 eV from the measured one and its dE/dP 7 meV per GPa, though a soft crystal's error per GPa can be many times that."}, "caution": "Some of these results are doubtful; see the notes after them.", "structure": {"cell": {"a": 13.499, "b": 4.046, "c": 7.1, "beta": 99.13}, "sites": [["Ga", "2a", 0, 0, 0], ["Ga", "2a", 0.2455, 0, 0.7589], ["Ga", "2a", 0.4991, 0, 0.5454], ["P", "2a", 0.0657, 0, 0.7087], ["Te", "2a", 0.3092, 0, 0.4418], ["Te", "2a", 0.5778, 0, 0.2153], ["Te", "2a", 0.8051, 0, 0.9905]], "relaxed_in": "r²SCAN+rVV10", "starting_structure": "a calculated one, made by putting other elements into a structure from the Materials Project or the Crystallography Open Database and relaxing it with the learned potential PET-OMat"}, "values": {"gap_slope_with_pressure_meV_per_GPa": null, "gap_slope_with_log_volume_eV": null, "least_direct_gap_slope_with_log_volume_eV": null, "hydrostatic_bulk_modulus_GPa": 46.0}, "ground_state": {"method": "r²SCAN+rVV10", "program": "dft", "energy_above_hull_meV_per_atom": 43, "band_gap_eV": 0.05, "band_gap_with_spin_orbit_eV": 0.0, "magnetic_order": "none"}, "notes_on_the_results": {"notes": ["With 1% less and more volume (steps of 0.01 in ln V), and the shape and atoms relaxed, the pressure changes by +0.47 and −0.45 GPa, which is a bulk modulus of 46.0 GPa. Each 1% of volume changes a by 0.31%, b by 0.31% and c by 0.36%, and the angles too.", "The r²SCAN+rVV10 gap falls under 0.05 eV, which counts as none, when stretched, so no slope is given. From the squeezed cell to the stretched one, the conduction bands begin 0.091, 0.051 and 0.013 eV above the top of the valence bands.", "Spin–orbit coupling closes the gap in r²SCAN+rVV10, so these values, which leave it out, may be far off.", "The remaining notes are on the crystal's structure and ground state.", "Another structure of this formula, one built by analogy in space group Pmn2_1, lies 9 meV per atom below the crystal.", "In r²SCAN+rVV10, a gap as narrow as this crystal's is often half the real one, or less."]}, "run_times": {"this_property": ["r²SCAN+rVV10 relaxation in a fixed cell, 7 runs (7 atoms, 432 k-points): from 15 s (1 step) to 41 s (5 steps) on 16 vCPUs (AMD EPYC), summing to 3.0 min.", "r²SCAN+rVV10 single point with band energies, 3 runs (7 atoms, 240 k-points, bands at 282 k-points): 17 to 21 s each on 16 vCPUs (AMD EPYC), summing to 57 s.", "Together these used 64 vCPU-minutes."]}}